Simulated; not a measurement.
{"formula": "Cu2V3W(PO4)6", "space_group": "P1", "property": "plasma frequency and Fermi velocity", "method": {"name": "r²SCAN+U (U = 1 eV on V and 3 eV on W)", "program": "The DFT code and BoltzTraP2 26.3.1", "known_error": "In our tests on 28 metals, its plasma frequencies missed the measured ones by 13% in the median and were mostly too high, most of all in the magnets Fe and FeSn, at 1.7 and 2.6 times the measured."}, "notes": ["BoltzTraP2 interpolated the bands from 666 irreducible k-points. The sums over the Fermi surface are at 300 K, without spin–orbit coupling. The plasma frequency is Drude's, unscreened. All electrons are taken to have one mean free path λ, which isn't calculated. Correlations that make electrons heavier are left out.", "These figures depend on the U, and this method can leave a real Mott insulator metallic.", "These are the figures of the magnetic order that is given, and can change much with that order.", "The remaining notes are on the crystal's structure and ground state.", "r²SCAN binds monovalent Cu in oxides too weakly against divalent Cu and the metal, by about 0.1 eV for each Cu atom in our test against measurement. So it makes Cu₂O unstable against CuO and Cu, though the real one is stable.", "The magnetic orders were compared without spin–orbit coupling, which is strong on W, and can change which is lowest.", "r²SCAN+U can choose the wrong magnetic order, or give one to a crystal that really has none.", "With a U, an order of the d orbitals can distort a crystal far more than it really does."], "caution": "Some of these results are doubtful; see the notes after them.", "structure": {"cell": {"a": 8.517, "b": 8.544, "c": 8.61, "alpha": 90.37, "beta": 119.41, "gamma": 119.29}, "sites": [["Cu", "1a", 0, 0, 0], ["Cu", "1a", 0.1486, 0.3899, 0.6996], ["V", "1a", 0.4402, 0.8159, 0.8224], ["V", "1a", 0.4539, 0.3119, 0.3328], ["V", "1a", 0.8658, 0.9567, 0.5499], ["W", "1a", 0.8791, 0.4744, 0.0606], ["P", "1a", 0.3614, 0.1474, 0.925], ["P", "1a", 0.3779, 0.6345, 0.1567], ["P", "1a", 0.6534, 0.1358, 0.6495], ["P", "1a", 0.6526, 0.6373, 0.7283], ["P", "1a", 0.9415, 0.1357, 0.2271], ["P", "1a", 0.9423, 0.6209, 0.4515], ["O", "1a", 0.1207, 0.6099, 0.6185], ["O", "1a", 0.1434, 0.1495, 0.2574], ["O", "1a", 0.1573, 0.6039, 0.1066], ["O", "1a", 0.1953, 0.168, 0.7566], ["O", "1a", 0.3055, 0.1234, 0.0734], ["O", "1a", 0.3599, 0.4508, 0.1773], ["O", "1a", 0.3654, 0.981, 0.8743], ["O", "1a", 0.3798, 0.6613, 0.9827], ["O", "1a", 0.4655, 0.6164, 0.7315], ["O", "1a", 0.5026, 0.1502, 0.4667], ["O", "1a", 0.5176, 0.9443, 0.6624], ["O", "1a", 0.5561, 0.7993, 0.3367], ["O", "1a", 0.5714, 0.4903, 0.5648], ["O", "1a", 0.589, 0.3341, 0.0087], ["O", "1a", 0.7277, 0.4298, 0.3711], ["O", "1a", 0.7582, 0.2989, 0.8211], ["O", "1a", 0.7624, 0.9743, 0.035], ["O", "1a", 0.8095, 0.8423, 0.7378], ["O", "1a", 0.8122, 0.6378, 0.924], ["O", "1a", 0.8471, 0.159, 0.6506], ["O", "1a", 0.9229, 0.1008, 0.3891], ["O", "1a", 0.9428, 0.7891, 0.5085], ["O", "1a", 0.9577, 0.3204, 0.2113], ["O", "1a", 0.9792, 0.6435, 0.2903]], "relaxed_in": "r²SCAN+U (U = 1 eV on V and 3 eV on W)", "starting_structure": "a calculated one from the Materials Project"}, "values": {"plasma_frequency_eV": 0.23, "rms_fermi_velocity_1e5_m_per_s": 0.24, "resistivity_times_mean_free_path_1e-16_ohm_m2": 251, "lowest_plasma_frequency_eV": 0.17, "highest_plasma_frequency_eV": 0.28, "resistivity_times_mean_free_path_along_best_axis_1e-16_ohm_m2": 171, "resistivity_times_mean_free_path_along_worst_axis_1e-16_ohm_m2": 394, "spin_polarisation_of_current_percent": 100}, "ground_state": {"method": "r²SCAN+U", "program": "dft", "energy_above_hull_meV_per_atom": 31, "magnetic_order": "ferrimagnetic", "kind_of_order_is_decided_in_this_method": false}, "notes_on_the_results": {"notes": ["The plasma frequency is 0.28 eV at 14° from b, 0.22 at 16° from the normal to the ab plane and 0.17 at 21° from a, with a root mean square of 0.23.", "The resistivity times λ is 171 × 10⁻¹⁶ Ω m² at 12° from b, 282 at 16° from the normal to the ab plane and 394 at 22° from a, with a harmonic mean of 251.", "The mean plasma frequency is 0.23 eV for the majority spin and 0.00 eV for the minority spin, which add in squares. In these sums the two spins have 0.42 and 0.00 states per eV and atom. With one relaxation time, the current's spin polarisation is 100%, in favour of the majority spin.", "A plasma frequency under 0.2 eV may be mostly the k-mesh's noise.", "The remaining notes are on the crystal's structure and ground state.", "The crystal's relaxation moved far from the starting structure.", "The crystal's relaxation began in space group R3 with 36 atoms in the primitive cell, and didn't keep that symmetry.", "The magnetic order is undecided, since the lowest states are too close to rank with confidence.", "The ground state's Fermi level lies about 0.3 eV below a gap of about 0.8 eV, with 2 holes between them for every 36 atoms.", "The crystal comes out as a metal with its U, which suits insulators: a U favours moments, and an order of charges or orbitals that would open a gap can be missed."]}, "run_times": {"this_property": ["r²SCAN+U single point with band energies, 6 runs (36 atoms, 6×6×6 k-mesh, spin-polarised): from 4.4 min (bands at 106 k-points) to 8.7 min (bands at 320 k-points) on 16 vCPUs (AMD EPYC), summing to 42 min.", "BoltzTraP2, band interpolation and Boltzmann transport, 3 runs (36 atoms, 6 bands): from 3 s (106 irreducible k-points) to 5 s (666 irreducible k-points) on 4 vCPUs (AMD EPYC), summing to 12 s.", "Together these used 11 vCPU-hours."]}}